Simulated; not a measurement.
{"formula": "BaNpO2(PO4)·H2O", "space_group": "P2_1/c", "property": "surface energy and band edges", "of": {"face": "(1 0 -2)", "termination": "O, with H at 0.89 Å beneath it as cut"}, "method": {"name": "r²SCAN on a slab", "program": "dft"}, "notes": ["The cut isn't flat, but goes round some atoms.", "The cut breaks 13.4 Ba–O (2.83 to 3.15 Å) and 3.4 Np–O (2.33 Å) bonds per nm², besides 3.4 Ba–O (3.44 Å) and 3.4 H–O (1.80 Å) contacts, for the two new faces together.", "The slab is bare and stoichiometric. A learned potential (PET-OMat) chose its cut and starting positions, from which r²SCAN relaxed it, with its middle held.", "The values leave out spin–orbit coupling.", "The remaining notes are on the crystal's structure and ground state.", "A partly filled 5f shell has several states in r²SCAN, and a calculation can end in one that is up to 0.1 eV per atom above the lowest, with another gap and another ranking of the magnetic orders.", "The ground state's moments on neptunium are the spins alone, without the orbital moments that spin–orbit coupling brings. The real moments on neptunium, and their order, may be quite different, or they may vanish.", "r²SCAN puts the filled 5f levels of neptunium too high and the empty ones too low, so the real gap may be much wider than r²SCAN's, as it was by 1.5 to 2 eV in our tests of three dioxides.", "With spin–orbit coupling a gap in r²SCAN is usually too narrow, so it needn't be nearer the real one than the gap without.", "r²SCAN can choose the wrong magnetic order, or give one to a crystal that really has none."], "caution": "Some of these results are doubtful; see the notes after them.", "structure": {"cell": {"a": 6.85, "b": 7.082, "c": 13.221, "beta": 102.56}, "sites": [["Ba", "4e", 0.0718, 0.0576, 0.3537], ["Np", "4e", 0.4724, 0.2303, 0.1788], ["H", "4e", 0.1098, 0.0681, 0.9788], ["H", "4e", 0.1528, 0.5394, 0.3848], ["P", "4e", 0.4166, 0.7149, 0.077], ["O", "4e", 0.0732, 0.0637, 0.904], ["O", "4e", 0.2022, 0.2328, 0.6735], ["O", "4e", 0.2052, 0.6524, 0.0291], ["O", "4e", 0.2497, 0.7041, 0.3048], ["O", "4e", 0.4262, 0.6057, 0.6452], ["O", "4e", 0.4492, 0.2372, 0.5009], ["O", "4e", 0.478, 0.0639, 0.3408]], "relaxed_in": "r²SCAN", "starting_structure": "a calculated one from the Materials Project", "slab": {"atoms": 144, "thickness_A": 15.7, "surface_cell": {"a": 7.08, "b": 16.84, "gamma": 90.0}}}, "values": {"surface_energy_J_per_m2": null, "ionisation_energy_eV": null, "electron_affinity_eV": null}, "ground_state": {"method": "r²SCAN", "program": "dft", "energy_above_hull_meV_per_atom": 0, "magnetic_order": "antiferromagnetic", "kind_of_order_is_decided_in_this_method": false}, "notes_on_the_results": {"notes": ["More than 3.5 Å below the face, neighbouring atoms move 0.8 Å against each other as the slab relaxes, so it may no longer be a piece of this crystal. So its figures are unreliable, and none is given as a value.", "The remaining notes are on the crystal's structure and ground state.", "The magnetic order is undecided, since the lowest states are too close to rank with confidence.", "The gap depends on the order: in r²SCAN and on the same k-points, another state, with a net moment of 1.0 μB per formula unit, has a gap that is 0.07 eV narrower.", "The ground state's band edges weren't searched for again with spin–orbit coupling, so its gap with that may be too wide."], "on_the_method": {"known_error": "None applies, since it gives no value."}}, "run_times": {"this_property": ["The learned potential PET-OMat, first guess at the structure, which DFT may not use (48 atoms): 10 s on 4 vCPUs (AMD EPYC).", "The learned potential PET-OMat, screening and relaxations of candidate slabs, 6 runs: from 9 s (at most 96 atoms) to 20 min (at most 200 atoms, 7 faces) on 16 vCPUs (Intel Xeon), summing to 56 min.", "r²SCAN relaxation in a fixed cell, with its SCF unconverged, 2 runs (96 atoms, spin-polarised, cell with vacuum): 32 min (6 k-points) and 52 min (3 k-points, 2 steps) on 16 vCPUs (Intel Xeon).", "r²SCAN relaxation in a fixed cell, with its SCF unconverged (240 atoms, 4 k-points, spin-polarised, cell with vacuum): 73 min on 32 vCPUs (Intel Xeon).", "r²SCAN relaxation in a fixed cell, 2 runs (96 atoms, spin-polarised, cell with vacuum): 78 min (3 k-points, 8 steps) and 3.9 h (6 k-points, 23 steps) on 32 vCPUs (Intel Xeon).", "r²SCAN relaxation in a fixed cell, 3 runs (144 atoms, spin-polarised, cell with vacuum): from 1.8 h (6 k-points, 7 steps) to 3.7 h (4 k-points, 27 steps) on 16 vCPUs (Intel Xeon), summing to 9.3 h.", "r²SCAN single point, with its SCF unconverged (96 atoms, 6 k-points, spin-polarised, cell with vacuum): 27 min on 16 vCPUs (Intel Xeon).", "r²SCAN single point (96 atoms, 6 k-points, spin-polarised, cell with vacuum): 33 min on 32 vCPUs (Intel Xeon).", "r²SCAN single point, 8 runs (spin-polarised): from 1.8 min (48 atoms, 24 k-points) to 2.4 h (144 atoms, 6 k-points, cell with vacuum) on 16 vCPUs, summing to 6.0 h.", "r²SCAN single point with band energies, 3 runs (spin-polarised): from 50 s (48 atoms, 12 k-points, bands at 1 k-point) to 2.3 h (144 atoms, 6 k-points, bands at 17 k-points, cell with vacuum) on 16 vCPUs (Intel Xeon), summing to 4.3 h.", "HSE06 single point with band energies, 2 runs (48 atoms, 12 k-points, bands at 3 k-points, spin-polarised): 20 to 23 min each on 32 vCPUs (Intel Xeon).", "PBEsol+U single point, 2 runs (48 atoms, 4 k-points, spin-polarised): 45 s to 1.7 min each on 4 vCPUs (AMD EPYC).", "PBEsol+U search for the lowest filling of the orbitals (48 atoms, 4 k-points, spin-polarised, light settings): 2.5 min on 4 vCPUs (AMD EPYC).", "HSE06 single point (96 atoms, 2 k-points, spin-polarised, cell with vacuum): 3.1 h on 32 vCPUs (Intel Xeon).", "r²SCAN relaxation in a fixed cell, out of memory (240 atoms, 4 k-points, spin-polarised, cell with vacuum): 9 s on 32 vCPUs (Intel Xeon).", "r²SCAN relaxation in a fixed cell, unfinished (240 atoms, 4 k-points, spin-polarised, cell with vacuum): 8.3 h on 32 vCPUs (Intel Xeon).", "Together these used 969 vCPU-hours.", "These runs were for 3 cuts of its faces together."]}}